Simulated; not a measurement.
{"material": "amorphous Al₆₁B₃₉ oxide", "nominal_atomic_percent": {"Al": 24.4, "B": 15.6, "O": 60.0}, "how_its_cells_were_made": "The learned potential PET-MAD-S 1.6 cooled 6 melts of about 100 atoms (starting temperature 3300 to 3700 K) at 90 to 100 K/ps, with its pressure corrected to DFT's, to 45% of their starting temperature, and then to 300 K in a few ps. VASP, in r²SCAN+rVV10 without spin, then relaxed each glass's atoms and volume at 0 K. Springs kept the hot anions from pairing. So fast a quench leaves more disorder than a real glass has, and the composition may really crystallise or unmix.", "cells": 6, "density": {"method": "The volume that VASP's r²SCAN+rVV10 gave after the learned potential's quench.", "known_error": "It was 4% from the measured density (root mean square) in 45 oxide glasses and dense films.", "g_per_cm3": 2.67}, "thermal_conductivity": {"method": "Calculated by the harmonic theory of Allen and Feldman, in r²SCAN+rVV10 without spin, by our plane-wave PAW DFT code. That relaxed each cell's atoms again at its volume, to 0.003 eV/Å, and found its force constants by perturbation theory, at 500 eV and Γ. They were interpolated to 4×4×4 wavevectors, with the long-ranged forces of the Born charges. A mode's diffusivity sums its couplings to the others by the heat flux, and we gave that sum's delta function a Gaussian's standard deviation of 1.7 meV, which is four spacings of the lower half of the modes. The modes have Bose–Einstein statistics, and the structure is frozen at every temperature. Anharmonicity, the long free paths of sound waves, any electrons' heat and a film's interfaces are left out.", "known_error": "It usually reads low, and it failed its check on films. For about 55 bulk oxide glasses at room temperature, it gave a median 0.8 of the measured value, and 0.65 to 1.1 for eight in ten. About a quarter of those were measured as diffusivities, which we multiplied by our own heat capacities. For 19 oxide and nitride films the median was 0.8 too, but that range was 0.5 to 1.6, and it predicted the changes between one laboratory's films no better than assuming none. In–Zn and In–Ga–Zn oxides read 0.45 to 0.75, and no oxide of Hf or Zr could be checked. Other temperatures are nearly unchecked, and the cold values can be much lower still, as Si₃N₄'s was at 100 K.", "numerical_tests": "In tests on three to fourteen oxide cells each, other k-points, a higher cutoff or HSE06 moved the value at 300 K by under 2%. Twice the atoms moved Al₂O₃'s by 2%, and SiO₂'s by −1 ± 8%. VASP's force constants, with our own sum, agreed within 3% in two cells.", "cautions": ["Some of these results are doubtful; see the notes after them."], "at_300_k_w_per_m_k": 1.03, "its_standard_error_over_the_cells": 0.02, "by_cell_at_300_k_w_per_m_k": {"1": 1.05, "2": 1.02, "3": 1.11, "4": 1.05, "5": 1.01, "6": 0.965}, "thermal_diffusivity_at_300_k_mm2_per_s": 0.472, "by_temperature_w_per_m_k": {"100 K": 0.443, "150 K": 0.661, "200 K": 0.824, "250 K": 0.945, "300 K": 1.03, "400 K": 1.15, "500 K": 1.23, "600 K": 1.27}, "notes_on_the_results": {"cautions": ["In cell 5, some interpolated modes away from Γ are imaginary, and are left out."]}}, "minimum_thermal_conductivity": {"method": "Cahill and Pohl's formula, for comparison, with the speeds of sound from Voigt's averages of VASP's r²SCAN+rVV10 elastic constants. For those a learned potential proposed how the ions follow a strain.", "known_error": "For about 75 oxides and nitrides, the value at 300 K was a median 1.0 times the measured one, and 0.7 to 1.6 for eight in ten. Such cells' Young's moduli average about a fifth under the measured ones, so the speeds are probably a tenth low.", "longitudinal_and_transverse_speeds_km_per_s": [6.9, 3.86], "at_300_k_w_per_m_k": 1.3, "at_high_temperature_w_per_m_k": 1.6}, "thermodynamics": {"method": "Our harmonic sums over the same r²SCAN+rVV10 modes of our DFT code, at constant volume.", "known_error": "They weren't checked against measurements. They leave out anharmonicity, expansion, the glass transition and the configurational entropy.", "heat_capacity_j_per_g_k": {"100 K": 0.256, "150 K": 0.428, "200 K": 0.582, "250 K": 0.712, "300 K": 0.82, "400 K": 0.98, "500 K": 1.09, "600 K": 1.16}, "vibrational_entropy_at_300_k_j_per_k_and_mole_of_atoms": 12.7, "zero_point_energy_mev_per_atom": 107.0}, "vibrations": {"method": "Our sums over the same harmonic r²SCAN+rVV10 modes and Allen–Feldman diffusivities of our DFT code, with the cells pooled. A participation ratio is 1 where all atoms share a mode's energy equally.", "known_error": "They weren't checked against measurements. In four cells of various glasses, VASP's wavenumbers agreed within about 5 cm⁻¹ (root mean square). So small a cell describes the lowest band poorly, and overstates a localised mode's participation ratio.", "columns": ["per cent of the modes", "their mean diffusivity in mm²/s", "per cent of the conductivity at 300 K", "their mean participation ratio at Γ", "per cent of the infrared intensity at Γ, by the Born charges of every cell"], "by_wavenumber_per_cm": {"0 to 100": [3.3, 1.001, 11.8, 0.34, 0.2], "100 to 200": [10.9, 0.64, 24.1, 0.41, 1.1], "200 to 300": [12.7, 0.546, 22.3, 0.44, 2.5], "300 to 400": [11.9, 0.474, 16.3, 0.44, 4.9], "400 to 500": [9.6, 0.405, 9.7, 0.42, 6.6], "500 to 600": [9.4, 0.329, 6.5, 0.38, 8.1], "600 to 700": [10.8, 0.248, 4.5, 0.34, 13.6], "700 to 800": [8.9, 0.235, 2.9, 0.3, 11.4], "800 to 900": [5.4, 0.177, 1.0, 0.16, 6.9], "900 to 1000": [4.0, 0.104, 0.3, 0.12, 4.6], "1000 to 1100": [3.3, 0.077, 0.2, 0.09, 4.6], "1100 to 1200": [1.7, 0.089, 0.1, 0.07, 5.1], "1200 to 1300": [2.6, 0.147, 0.1, 0.08, 8.4], "1300 to 1400": [1.3, 0.118, 0.0, 0.05, 5.4], "1400 to 1500": [2.7, 0.17, 0.1, 0.07, 10.6], "1500 to 1600": [1.3, 0.197, 0.0, 0.06, 5.0], "1600 to 1700": [0.2, 0.051, 0.0, 0.02, 1.1]}}, "dielectric_response": {"method": "Perturbation theory in r²SCAN+rVV10 by our DFT code, on a shifted 2×2×2 mesh, with the ions' part from the harmonic modes at Γ. One soft mode can dominate that part in a cell, so these are medians over every cell.", "known_error": "These weren't themselves checked against measurements. In 356 oxide cells both constants were a median 2% above those of a method in VASP, whose static constant erred by about 25% against measured oxides. That one was 1.6 to 1.8 times too high for five of nine films with much La or Zr, and only 0.4 to 0.6 of the four highest measured constants, those of Nb₂O₅, SrTa₂O₆, LaLuO₃ and a bismuth borate.", "electronic_dielectric_constant": 2.53, "static_dielectric_constant": 6.67, "mean_born_charges_e": {"Al": 2.76, "B": 2.19, "O": -1.69}}, "run_times": ["r²SCAN+rVV10 relaxation, perturbation theory with a field and Allen–Feldman sums in our DFT code, 6 runs (100 atoms): 302 to 361 s each on 16 vCPUs (AMD EPYC)."]}